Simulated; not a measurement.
{"formula": "LiAlS3O6Cl4", "space_group": "Pnma", "property": "spin–orbit splittings at the band edges", "method": {"name": "r²SCAN with spin–orbit coupling", "program": "dft", "known_error": "In our tests on 11 semiconductors with no atom heavier than tellurium, r²SCAN's split-off energies were typically 5% under the measured ones (in Carrier and Wei, arXiv:cond-mat/0403409), while its gaps are usually too narrow, and its spin splittings have had only one test against measurement (Sakano et al., arXiv:1205.3005)."}, "notes": ["The bands, and so the gap, were made self-consistent with spin–orbit coupling, with no atom moved.", "The crystal has an inversion, which with time reversal keeps every level twofold, so no band's spins are split.", "Coordinates of k are in the reciprocal axes of the conventional cell.", "The remaining notes are on the crystal's structure and ground state.", "The gap in r²SCAN+rVV10 is typically 20 to 30% too narrow, by our tests."], "structure": {"cell": {"a": 9.382, "b": 9.806, "c": 12.847}, "sites": [["Li", "4c", 0.1221, 0.25, 0.2443], ["Al", "4c", 0.2302, 0.25, 0.6329], ["S", "4c", 0.3701, 0.25, 0.0605], ["S", "8d", 0.13, 0.5396, 0.8659], ["Cl", "4c", 0.2723, 0.25, 0.7968], ["Cl", "4c", 0.4284, 0.25, 0.5471], ["Cl", "8d", 0.1118, 0.072, 0.5917], ["O", "4c", 0.2282, 0.25, 0.104], ["O", "4c", 0.4863, 0.25, 0.1336], ["O", "8d", 0.0074, 0.0794, 0.1747], ["O", "8d", 0.2475, 0.1056, 0.3206]], "relaxed_in": "r²SCAN+rVV10", "starting_structure": "a measured one from the Crystallography Open Database"}, "values": {"r²SCAN_gap_without_the_coupling_eV": 3.02, "r²SCAN_gap_with_the_coupling_eV": 3.01, "valence_top_at": "near k = (0, 0.25, 0)", "conduction_bottom_at": "Γ", "valence_spin_splitting_meV": 0, "valence_spin_splitting_coefficient_α_eV_Å": 0, "conduction_spin_splitting_meV": 0, "conduction_spin_splitting_coefficient_α_eV_Å": 0}, "ground_state": {"method": "r²SCAN+rVV10", "program": "dft", "energy_above_hull_meV_per_atom": 90, "magnetic_order": "none"}, "notes_on_the_results": {"notes": ["Without the coupling, neither edge is a threefold level that lies clear of the other bands, so no split-off energy is given.", "The remaining notes are on the crystal's structure and ground state.", "Its volume ends 8% smaller than in the measured structure from which it began. The calculation leaves out thermal and zero-point expansion."]}, "run_times": {"this_property": ["r²SCAN single point (60 atoms, 8 k-points): 20 s on 4 vCPUs (AMD EPYC).", "r²SCAN single point (60 atoms, 36 k-points): 16 s on 16 vCPUs (AMD EPYC).", "r²SCAN single point with band energies, 2 runs (60 atoms, 8 k-points): 21 s (bands at 17 k-points) and 45 s (bands at 47 k-points) on 16 vCPUs (AMD EPYC).", "r²SCAN+SOC single point with band energies (60 atoms, 8 k-points, with a search for the band edges over many further k-points): 52 s on 16 vCPUs (AMD EPYC).", "Together these used 37 vCPU-minutes."]}}